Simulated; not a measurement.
{"film": "amorphous In–Ga–Zn oxide (In:Ga:Zn = 1:2:1)", "defect": "one added H", "method": "Plane-wave PAW DFT in VASP 6.6.1, with the potentials In_d, Ga_d_GW, Zn, O and H, at 450 eV, in a periodic amorphous cell of about 72 metal atoms, made self-consistent at the one k-point (¼, ¼, ¼). Each run begins with a rough one in PBEsol, which in a charged cell gives a BRMIX warning, as it starts from neutral atoms. Every run is a single point at a structure that r²SCAN relaxed in our DFT code, in a cell that a learned potential had quenched. A defect's structure is a minimum from a search about one site. It needn't be the lowest there, nor its charge the stable one. The cell has one defect for about 100 O, and a uniform background cancels any charge. Its O are matched to the perfect film's by the least movement, which also names any vacant site, and a distance from the defect is from the nearest of that site and its H. r²SCAN and LAK are meta-GGAs, and HSE06 is a screened hybrid. A quadrupole coupling, as NMR sees it, is C_Q = eQV_zz/h, where V_zz is the largest principal value in size of the electric field gradient at the nucleus, with the atoms at rest and no spin. η is that tensor's asymmetry, from 0 to 1, and near 1 the sign of C_Q means little. Q is 2.85783 for ²H, −25.58 for ¹⁷O, 772 for ¹¹⁵In, 107 for ⁷¹Ga and 122 for ⁶⁷Zn, in mb (Pyykkö, Mol. Phys. 116, 1328, 2018), the last good to 8%. The cores are frozen, so their polarisation is left out. The atoms described are any H, any hydroxyl's O, the nearest metal to any H on metal and, where electrons are trapped, the nearby metal or pair of metals whose spheres gain most s electrons in r²SCAN. Beside an H, those must also match the metals that hold the electrons in our DFT code. If that leaves no O or no metal, the most changed one is added, which is that within 4 Å whose 1s level the defect moves most, up or down. In, Ga and Zn count as bonded to O within 2.65, 2.35 and 2.5 Å, and to H within 2.45, 2.2 and 2.25, and H to O within 1.3.", "film's_making": "The film is modelled by 8 cubic, periodic and stoichiometric cells of 171 atoms, with no surface and no hydrogen of their own. A learned potential cooled each from a melt, at 10 K/ps from 1,900 to 700 K, at no pressure. r²SCAN relaxed the cells to zero pressure, though a cube keeps a shear stress of about 1 GPa, and aged them: it put a vacancy (neutral, and +2) or a proton at each O, or a hydride beside each metal atom, relaxed, undid that and relaxed again, and kept any form that was over 0.04 eV lower with no O–O or metal–metal bond. A wider search can still find lower ones. A sputtered or ALD film isn't made so, and its structure may differ.", "known_errors": "Against PySCF's r²SCAN with all electrons in 11 small molecules, the gradients at In, Ga and Zn were on average 10 to 12% too small with the usual potentials, and 2 to 4% with semicore ones, which free the next s and p shells. With either they were about 4% too small at O, and 3% too large at H. In four cells of amorphous InGaZnO₄, semicore potentials raised In's by 10%, Ga's by 9% and Zn's by 4%. No value here is corrected for that. In five defects' cells with the usual potentials, a cutoff of 600 eV or four k-points moved an element's in r²SCAN by under 1% on average. No larger cell was tried, and no second code has repeated a film.", "lab_check": "Against seven measured couplings of Zn, Ga and O in crystalline oxides and hydroxides, r²SCAN's median miss was 20%, which misses our bar of 15%, LAK's 20% and HSE06's 18%. r²SCAN's were 20 to 26% too small at three Ga, 43% at the one Zn, and up to 17% too large at three O. With semicore potentials, which we tried afterwards, its median miss was 18%. We found none at In or H, or in a film.", "series": "Quadrupole couplings: added H atoms in amorphous In–Ga–Zn oxide (In:Ga:Zn = 1:2:1)", "cell": {"name": "cell 6, site 161", "atoms_with_no_defect": "In18 Ga36 Zn18 O99", "side_Å": 13.02, "film's_density_g/cm³": 5.66}, "charge": "+1", "hydrogen_is": "a hydroxyl", "atoms_within_4_Å_of_the_defect_or_described_below,_by_their_numbers_in_this_cell,_xyz_in_Å": "H 171: 0.00 0.00 0.00; O 161: 0.05 0.79 0.57; O 162: -0.27 -1.22 -1.72; Ga 32: -1.32 1.97 0.03; Zn 59: 0.13 0.38 2.52; O 72: 2.49 -0.74 -0.60; Ga 20: 1.48 -0.82 -2.15; O 102: -2.01 1.22 -1.61; O 94: 1.03 0.85 -2.85; Ga 49: -1.32 -2.70 -1.41; In 15: 3.25 0.96 0.30; O 142: 1.35 -1.04 2.97; Zn 62: -3.32 0.04 -0.87; O 74: -3.03 1.40 0.85; O 96: -0.30 3.24 -1.20; In 1: -1.08 0.35 -3.32; O 85: -1.61 -0.29 3.11; Ga 37: 1.19 2.55 -2.13; O 99: -2.95 -1.86 -1.35; O 80: 2.62 2.54 -0.89; O 78: -1.43 3.50 1.16; O 87: -1.09 -3.83 0.01", "nuclei": [{"nucleus": "²H of atom 171", "is": "a hydroxyl's H", "neighbours_(and_how_many_O_each_metal_has)": "nearest O at 0.976 and 2.12 Å; its O has Ga at 1.89 Å (5 O), Zn at 2.00 Å (4 O)", "C_Q_MHz": {"r²SCAN": 0.263, "LAK": 0.263, "HSE06": 0.264}, "η": {"r²SCAN": 0.04, "LAK": 0.04, "HSE06": 0.04}}, {"nucleus": "¹⁷O of atom 161", "is": "a hydroxyl's O", "neighbours_(and_how_many_O_each_metal_has)": "Ga at 1.89 Å (5 O), Zn at 2.00 Å (4 O); H at 0.976 Å", "from_the_defect_Å": 0.98, "in_the_perfect_film": "Ga at 1.85 Å (5 O), Zn at 1.94 Å (4 O), In at 2.27 Å (5 O)", "moved_from_there_Å": 0.59, "in_the_perfect_film_in_r²SCAN": {"C_Q_MHz": 5.32, "η": 0.88}, "C_Q_MHz": {"r²SCAN": -6.05, "LAK": -6.2, "HSE06": -6.12}, "η": {"r²SCAN": 0.91, "LAK": 0.81, "HSE06": 0.94}}, {"nucleus": "¹¹⁵In of atom 15", "is": "the most changed metal within 4 Å", "neighbours": "O at 2.06, 2.08, 2.10 and 2.10 Å; nearest metal Ga at 3.19 Å", "from_the_defect_Å": 3.4, "in_the_perfect_film": "O at 2.07, 2.08, 2.10, 2.27 and 2.39 Å; nearest metal Ga at 3.23 Å", "moved_from_there_Å": 0.53, "in_the_perfect_film_in_r²SCAN": {"C_Q_MHz": 185, "η": 0.68}, "C_Q_MHz": {"r²SCAN": 187, "LAK": 183, "HSE06": 199}, "η": {"r²SCAN": 0.82, "LAK": 0.83, "HSE06": 0.81}}], "other_atoms_within_4_Å": {"columns": "the atom (and its neighbours), its distance from the defect in Å, C_Q in MHz in the perfect film in r²SCAN, the same here in r²SCAN, LAK and HSE06, and η here in r²SCAN", "rows": ["O 162 (InGa2) 2.12 5.34 -3.90 -3.56 -4.10 0.91", "Ga 32 (5 O) 2.38 17.0 -11.7 -12.0 -12.2 0.56", "Zn 59 (4 O) 2.55 13.2 -10.2 -10.3 -10.7 0.40", "O 72 (InGaZn) 2.66 6.19 5.94 5.54 6.13 0.57", "Ga 20 (4 O) 2.73 10.5 9.1 9.1 9.5 0.89", "O 102 (InGaZn2) 2.85 2.86 2.99 2.78 3.13 0.63", "O 94 (InGa2) 3.14 -3.80 -3.74 -3.49 -3.90 0.95", "Ga 49 (4 O) 3.32 14.1 -11.4 -11.5 -12.0 0.98", "O 142 (Ga2Zn) 3.42 4.85 4.85 4.41 5.09 0.09", "Zn 62 (4 O) 3.44 41.3 44.0 44.7 44.3 0.52", "O 74 (In2GaZn) 3.45 4.37 4.73 4.41 4.97 0.14", "O 96 (InGa2Zn) 3.47 -2.41 2.68 2.55 2.80 0.72", "In 1 (6 O) 3.51 199 207 204 217 0.20", "O 85 (Ga2Zn) 3.51 5.08 4.58 4.30 4.73 0.54", "Ga 37 (4 O) 3.53 12.1 12.6 12.7 13.1 0.82", "O 99 (InGaZn) 3.74 4.84 4.74 4.31 4.96 0.17", "O 80 (InGa2) 3.76 5.91 6.05 5.56 6.32 0.14", "O 78 (In2Ga2) 3.96 2.52 2.87 2.72 2.93 0.47", "O 87 (Ga2Zn) 3.98 5.29 5.24 4.87 5.45 0.59"]}, "run_times": ["r²SCAN ground state, with core levels and field gradients, in VASP, 2 runs (171 to 172 atoms): 793 to 1,251 s each on 16 vCPUs (AMD EPYC, Intel Xeon).", "LAK ground state, with core levels and field gradients, in VASP (172 atoms): 945 s on 16 vCPUs (Intel Xeon).", "HSE06 ground state, with core levels and field gradients, in VASP (172 atoms): 3,311 s on 16 vCPUs (Intel Xeon)."]}